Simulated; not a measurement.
{"formula": "Hg3AsS4Cl", "space_group": "P6_3mc", "property": "relaxed structure and ground state", "method": {"name": "vdW-DF2", "program": "VASP 6.6.1", "in_general": "The crystal is relaxed with density functional theory in VASP, a plane-wave PAW code, using vdW-DF2, a nonlocal van der Waals functional, with spin. DFT starts from a learned potential's guess (PET-MAD or PET-OMat) where that lies near the starting structure, and from the starting structure too where the guess goes far. A few collinear magnetic orders are tried wherever a moment survives, and the relaxation keeps the starting symmetry unless such an order lowers it. All this is at 0 K, for perfectly ordered crystals, without zero-point energy, spin–orbit coupling or a Hubbard U. VASP gives the energies, forces and stresses, and our own optimiser moves the atoms and the cell, with the stress corrected for the finite cutoff."}, "structure": {"cell": {"a": 7.857, "c": 9.41}, "sites": [["Hg", "6c", 0.4964, 0.5036, 0], ["As", "2a", 0, 0, 0.0171], ["S", "2b", "1/3", "2/3", 0.1379], ["S", "6c", 0.1471, 0.8529, 0.3835], ["Cl", "2b", "1/3", "2/3", 0.714]], "relaxed_in": "vdW-DF2", "starting_structure": "a measured one from the Crystallography Open Database", "before_relaxation": {"space_group": "P6_3mc", "cell": {"a": 7.431, "c": 9.003}, "sites": [["Hg", "6c", 0.4959, 0.5041, 0], ["As", "2a", 0, 0, 0.0227], ["S", "2b", "1/3", "2/3", 0.1387], ["S", "6c", 0.1486, 0.8514, 0.3859], ["Cl", "2b", "1/3", "2/3", 0.7193]]}}, "values": {"volume_Å3_per_atom": 27.95, "density_g_per_cm3": 5.55, "formation_energy_eV_per_atom": -0.182, "band_gap_eV": 1.06, "least_direct_gap_eV": 1.38, "magnetic_order": "none"}, "measured": ["Measured at an unlisted temperature: a = 7.431 Å and c = 9.003 Å (Inorganic Chemistry, 2000; COD 4321633). The relaxed volume is 16.9% larger. In the measured cell, the relaxed fractional coordinates put every atom within 0.04 Å of its measured place."], "notes_on_the_results": {"notes": ["Relaxed Hg₃AsS₄Cl: space group P6_3mc, 18 atoms in the primitive cell, 27.95 Å³ per atom, 5.55 g/cm³", "Neighbours: Hg has 3 S (1 at 2.57 and 2 at 2.67 Å) and 2 Cl at 3.07 and 3.49 Å. As has 3 S at 2.36 Å [AsS₃ trigonal pyramid]. S1 has 3 Hg at 2.57 Å. S2 has 1 As at 2.36 Å and 2 Hg at 2.67 Å. Cl has 6 Hg (3 at 3.07 and 3 at 3.49 Å). The shortest Hg–Hg distance is 3.84 Å.", "The strongest bonds, judged by their lengths, form a three-dimensional network, which would be layers without the Hg–Cl bonds of 3.49 Å or more.", "Formation energy: −0.182 eV per atom, from fcc Hg (space group Fm-3m, not its usual form), grey As (space group R-3m), orthorhombic S₈ (space group Fddd) and Cl₂ molecules.", "Magnetism: no moments survive from a start with parallel spins.", "Band gap (vdW-DF2): 1.06 eV, indirect, from K to a point near k = (0, 0, 0.25). The least direct gap is 1.38 eV, at a point near k = (0, 0, 0.25). Here k is in the reciprocal axes of the conventional cell."]}, "run_times": {"this_calculation": ["The learned potential PET-MAD, first guess at the structure, which DFT may not use (18 atoms): 10 s on 4 vCPUs (AMD EPYC).", "VASP, vdW-DF2 single point (18 atoms, 18 k-points, spin-polarised, light settings): 85 s on 32 vCPUs (AMD EPYC).", "The learned potential PET-OMat, finite-difference Hessian to precondition DFT's relaxation, 2 runs (18 atoms): 9 to 11 s each on 4 vCPUs (AMD EPYC).", "VASP, vdW-DF2 relaxation, 2 runs (18 atoms): 5.9 min (4×4×4 k-mesh, 3 steps) and 7.8 min (18 k-points, 6 steps) on 32 vCPUs (AMD EPYC).", "VASP, vdW-DF2 single point with band energies (18 atoms, 3×3×3 k-mesh, bands at 54 k-points): 4.6 min on 32 vCPUs (AMD EPYC).", "Together these used 11 vCPU-hours."]}}